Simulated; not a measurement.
{"formula": "NaRu(CO3)2", "space_group": "R-3", "property": "Bader charges", "method": {"name": "r²SCAN, with Bader's analysis of the density", "program": "our DFT code", "known_error": "In our tests on over 100 crystals, our DFT code's and VASP's mean charges of an element differed by 0.01 e in the median, and by about 0.3 e at most, in perchlorates, where our DFT code's match a calculation with all the electrons."}, "notes": ["A Bader charge is not an oxidation state: in a salt it's usually smaller, and in an alloy it also counts how the atoms share the space.", "Our own script averages the atoms' charges, and gives any maximum of the density on a bond between two like atoms of a non-metal or metalloid to those atoms.", "The remaining notes are on the crystal's structure and ground state.", "r²SCAN can choose the wrong magnetic order, or give one to a crystal that really has none."], "caution": "The crystal's structure or ground state is in some doubt; see the notes after the results.", "structure": {"cell": {"a": 4.751, "c": 15.96}, "sites": [["Na", "3a", 0, 0, 0], ["Ru", "3b", 0, 0, 0.5], ["C", "6c", 0, 0, 0.2379], ["O", "18f", 0.0157, 0.2781, 0.2391]], "relaxed_in": "r²SCAN", "starting_structure": "a calculated one from the Alexandria database"}, "values": {"mean_charges_e": {"Na": 0.9, "Ru": 1.66, "C": 2.36, "O": -1.21}, "mean_basin_volumes_Å3": {"Na": 8.0, "Ru": 12.1, "C": 3.1, "O": 13.0}}, "ground_state": {"method": "r²SCAN", "program": "our DFT code", "energy_above_hull_meV_per_atom": 1, "magnetic_order": "antiferromagnetic"}, "notes_on_the_results": {"notes": ["The remaining notes are on the crystal's structure and ground state.", "Without a U, the gap in r²SCAN of a compound with moments on an open d shell can be several times too narrow.", "The ground state leaves out spin–orbit coupling, which is strong on Ru, and can change or remove the moments, and with them the order and any gap."]}, "run_times": {"this_property": ["Our DFT code, r²SCAN single point with Bader charges (20 atoms, 216 k-points, spin-polarised): 29 s on 16 vCPUs (AMD EPYC)."]}}